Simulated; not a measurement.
{"formula": "AmMg3P3", "space_group": "P6_3/mmc", "property": "relaxed structure and formation energy", "method": {"name": "r²SCAN", "program": "dft", "known_error": "On compounds of Pa to Cm in our tests, with or without rVV10, it missed over 50 measured formation enthalpies by 0.07 to 0.08 eV per atom and 147 volumes by 2.2% on average."}, "notes": ["DFT took every step of the relaxation. No distortion of lower symmetry was looked for, except any that an order of spins or orbitals brings, so the crystal may be unstable against one.", "The values with spin–orbit coupling rest on a further run, with no atom moved and the spins started along c. All the others leave it out. With Pa to Cm we haven't tested the coupling's effect on the formation energy against measurement, and it can differ much between functionals and between programs.", "The hull is built from a list of measured and predicted phases of these elements, in the same method. Most of those were relaxed by a learned potential and then loosely by DFT, which in a few left the potential's cell as it was.", "In our tests the cohesive energies of Th to Cm missed by up to 1 eV per atom.", "The density takes Am's mass number as 243.", "The states at the Fermi level are averaged over about 0.1 eV.", "A label such as Mg1 counts that element's sites, in the structure's order.", "Our list of phases has no other structure of this formula, so none was compared.", "Nearly all the compounds of Am from which the hull is built are copies of like elements' compounds, so a missing competing phase is likelier than usual.", "A partly filled 5f shell has several states in r²SCAN, and a calculation can end in one that is up to 0.1 eV per atom above the lowest, with another gap and another ranking of the magnetic orders. In our tests, r²SCAN's volumes for metals with moments on americium ran from 4 to 15% too large. In our tests against measurement, r²SCAN bound trivalent americium too weakly, by about 0.8 eV for each Am atom, and tetravalent by 0.4. So it can make americium divalent where it really isn't.", "The moments on americium are the spins alone, without the orbital moment. In trivalent americium, the usual kind, the orbital moment cancels the spin, so americium may really have no moment.", "Americium has no stable isotope, so this crystal is radioactive.", "DFT can miss strong correlation in the 5f bands of americium, so the real states at the Fermi level may be quite different.", "r²SCAN can give a metal moments that are too large, or that the real one lacks, and can choose the wrong order."], "caution": "Some of these results are doubtful; see the notes after them.", "structure": {"cell": {"a": 4.214, "c": 20.543}, "sites": [["Am", "2a", 0, 0, 0], ["Mg", "2c", "1/3", "2/3", 0.25], ["Mg", "4f", "1/3", "2/3", 0.6289], ["P", "2d", "1/3", "2/3", 0.75], ["P", "4f", "1/3", "2/3", 0.0788]], "relaxed_in": "r²SCAN", "before_relaxation": {"source": "a guess, made by putting other elements into another crystal's structure, with its cell estimated from like compounds, by learned potentials and a fit to DFT's volumes", "space_group": "P6_3/mmc", "cell": {"a": 4.202, "c": 20.843}, "sites": [["Am", "2a", 0, 0, 0], ["Mg", "2c", "1/3", "2/3", 0.25], ["Mg", "4f", "1/3", "2/3", 0.6301], ["P", "2d", "1/3", "2/3", 0.75], ["P", "4f", "1/3", "2/3", 0.0795]]}}, "values": {"formation_energy_eV_per_atom": -0.948, "energy_above_hull_meV_per_atom": 35, "cohesive_energy_eV_per_atom": 3.46, "band_gap_eV": 0.0, "states_at_fermi_level_per_eV_per_atom": 0.43, "unenhanced_sommerfeld_coefficient_mJ_per_K2_per_mol_of_atoms": 1.02, "density_g_per_cm3": 4.3, "volume_Å3_per_atom": 22.57, "magnetic_order": "antiferromagnetic", "kind_of_order_is_decided_in_this_method": false, "net_moment_μB_per_formula_unit": 0.0, "formation_energy_with_spin_orbit_eV_per_atom": -0.968, "band_gap_with_spin_orbit_eV": 0.0, "states_at_fermi_level_with_spin_orbit_per_eV_per_atom": 0.29, "dimensions_of_bonding": 3, "is_polar": false, "nearest_neighbours_Å": {"Mg–P": 2.43, "Am–P": 2.92}, "neighbours": {"Am": "6 P at 2.92 Å [AmP₆ octahedron]", "Mg1": "3 P at 2.43 Å [MgP₃ trigonal plane]", "Mg2": "4 P (1 at 2.49 and 3 at 2.64 Å) [MgP₄ tetrahedron, angles 106 to 113°]", "P1": "5 Mg (3 at 2.43 and 2 at 2.49 Å)", "P2": "3 Mg at 2.64 Å and 3 Am at 2.92 Å"}, "shortest_distances_of_other_pairs_Å": {"Mg–Mg": 3.48, "Am–Mg": 3.6}, "lowest_mixture_of_other_formulas": [{"formula": "AmMg2P2", "space_group": "P-3m1", "share_of_atoms": 0.714, "formation_energy_eV_per_atom": -1.088, "structure_is_by_analogy": true}, {"formula": "Mg3P2", "space_group": "Ia-3", "share_of_atoms": 0.214, "formation_energy_eV_per_atom": -0.824, "structure_is_from": "the Materials Project"}, {"formula": "MgP4", "space_group": "P2_1/c", "share_of_atoms": 0.071, "formation_energy_eV_per_atom": -0.399, "structure_is_from": "the Materials Project"}], "energy_above_that_mixture_meV_per_atom": 35}, "notes_on_the_results": {"notes": ["Through its 6 P, Am shares edges with 6 Am and 6 Mg, and corners with 6 Mg. Through its 3 P, Mg1 shares corners with 12 Mg (Mg–P–Mg 90 to 120°). Through its 4 P, Mg2 shares edges with 3 Am, and corners with 3 Am and 10 Mg (Mg–P–Mg 90 to 180°).", "The formation energy is relative to distorted double hcp Am (antiferromagnetic in r²SCAN, unlike the real metal), hcp Mg and black P (measured enthalpies usually start from red P or else from white P, which lies higher).", "The relaxed crystal is itself among the listed phases, one built by analogy with a form of SmZn₃P₃.", "The magnetic order is undecided, since the lowest states are too close to rank with confidence."]}, "run_times": {"relaxation_and_ground_state": ["r²SCAN single point, 3 runs (14 atoms, spin-polarised): from 58 s (162 k-points, light settings) to 67 s (72 k-points) on 4 vCPUs (Intel Xeon), summing to 3.1 min.", "r²SCAN single point, 10 runs (spin-polarised): from 30 s (14 atoms, 162 k-points, light settings) to 5.4 min (56 atoms, 72 k-points, light settings) on 16 vCPUs, summing to 16 min.", "r²SCAN relaxation (14 atoms, 162 k-points, spin-polarised, 6 steps): 95 s on 16 vCPUs (Intel Xeon).", "r²SCAN single point with band energies (14 atoms, 432 k-points, bands at 118 k-points, spin-polarised): 93 s on 16 vCPUs (Intel Xeon).", "r²SCAN single point with density of states (14 atoms, 98 k-points, 784-point k-mesh for the density of states, spin-polarised): 33 s on 16 vCPUs (Intel Xeon).", "r²SCAN+SOC single point with density of states (14 atoms, 98 k-points, 784-point k-mesh for the density of states): 3.6 min on 16 vCPUs (Intel Xeon).", "Together these used 6.4 vCPU-hours."]}}